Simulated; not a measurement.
{"material": "Cu(001) on V-ended V₂AlC(0001) (211 MAX structure)", "family": "metal films on conducting carbides and nitrides", "design": {"metal": "Cu(001)", "substrate": "V2AlC(0001):V"}, "interface": "Cu(001) on V-ended V₂AlC(0001) (211 MAX structure)", "metal_structure": "fcc", "model": "A clean film on a clean face, at 0 K. It is strained to a common cell with at least six of its atoms to a layer, and never to a smaller one or a multiple of that, even where the two lattices match, so it usually meets the face at many different sites. The work of adhesion is the work to part them, or twice the metal's surface energy if that is less. The contact angle follows from it by the Young–Dupré equation.", "method": "r²SCAN+rVV10 with PAW at 450 eV, in the DFT code. The learned potential PET-MAD searched for the face's reconstruction and the film's placing, and DFT relaxed the lowest that it found, with the ceramic's lower half held and the film's outer layers rigid. There is no dipole correction. Each material's crystal and surface energy, and an insulator's band edges, were calculated once beforehand, and aren't among this design's timed runs.", "check_against_measurements": {"summary": "The work of adhesion was compared with published wetting, mostly read at second hand (Samsonov 1980, Xiao 1996, Nicholas 1998, Frage 2002, and others). Nearly all is of liquid drops, whose works were divided by 0.78, the median ratio of the liquids' measured tensions to the calculated surface energies. Only six pairs on these crystals were scored, too few for a verdict. Changes between Ag, Cu, Co and Ni on TiN were 0.89 J/m² off, against 1.68 for predicting none. The one change of substrate was 2.7 J/m² off, against a single doubtful angle for Co on ZrN, so the least change is supported only for a change of metal. On TiN and TiC, Ag, Cu, Co and Sn came out 0.5 to 1.2 J/m² too high. Pairs that reacted in the laboratory or were disputed were left out, though some are allowed here, such as Co on TiC. The angle was not scored, and the height is unchecked. Those six are all on the rock salt structure. Two that were found later, Cu on Mo₂C and Ag on Ti₂SnC, were missed by 0.1 and 0.2 J/m². The second was calculated to wet fully, so its value is just twice silver's surface energy. The other structures are unchecked, as are films of Sb, Bi and compounds.", "properties": {"work of adhesion": {"bar": "missed, with an error in a change of 1.30 J/m² where at most 0.45 was allowed, on 4 independent changes where 8 were needed", "least_change_taken_as_resolved": "1.5 J/m²"}}}, "warnings": ["This face's ending names its highest atoms, or an ionic crystal's highest cation, which needn't make up its whole outer plane."], "work_of_adhesion_J_per_m2": 4.04, "work_to_part_J_per_m2": 4.46, "work_to_part_before_sides_relax_J_per_m2": 4.55, "work_to_part_by_PET_MAD_J_per_m2": 4.12, "given_back_as_sides_relax_J_per_m2": {"film": 0.03, "ceramic": 0.06}, "contact_angle_degrees": 0, "metal_surface_energy_J_per_m2": 2.02, "ceramic_surface_energy_mean_of_both_faces_J_per_m2": 2.72, "first_layer_above_highest_ceramic_atom_angstrom": 2.08, "first_layer_to_nearest_ceramic_atom": {"Cu–Al": {"least_angstrom": 6.62, "mean_angstrom": 6.63, "film_atoms": 8, "film_atoms_near_the_least": 8, "near_means_within_angstrom": 0.35}, "Cu–V": {"least_angstrom": 2.47, "mean_angstrom": 2.51, "film_atoms": 8, "film_atoms_near_the_least": 8, "near_means_within_angstrom": 0.35}, "Cu–C": {"least_angstrom": 3.27, "mean_angstrom": 3.34, "film_atoms": 8, "film_atoms_near_the_least": 8, "near_means_within_angstrom": 0.35}}, "in_the_top_angstrom_of_a_cell_of_the_bare_face": "1 V", "area_angstrom2": 50.3, "film_principal_strains": [0.0008, -0.0094], "angle_as_laid_between_film_shortest_in_plane_bond_and_face_shortest_repeat_degrees": 0.0, "k_mesh": [5, 3, 1], "crystals": ["V₂AlC is indexed in P63/mmc, with a = 2.880 Å, c = 13.098 Å, as DFT relaxed it. It started from the Materials Project's entry mp-1025497, which PET-MAD relaxed first."], "structure_relaxed_by_PET_MAD": {"cell_angstrom": [[-0.0, 4.988, 0.0], [-10.08, -2.494, 0.0], [0.0, 0.0, 29.531]], "elements": ["Al", "Al", "Al", "Al", "Al", "Al", "Al", "V", "V", "V", "V", "V", "V", "V", "C", "C", "C", "C", "C", "C", "C", "V", "V", "V", "V", "V", "V", "V", "Al", "Al", "Al", "Al", "Al", "Al", "Al", "V", "V", "V", "V", "V", "V", "V", "C", "C", "C", "C", "C", "C", "C", "V", "V", "V", "V", "V", "V", "V", "Cu", "Cu", "Cu", "Cu", "Cu", "Cu", "Cu", "Cu", "Cu", "Cu", "Cu", "Cu", "Cu", "Cu", "Cu", "Cu", "Cu", "Cu", "Cu", "Cu", "Cu", "Cu", "Cu", "Cu", "Cu", "Cu", "Cu", "Cu", "Cu", "Cu", "Cu", "Cu"], "positions_angstrom": [[-8.639, 1.662, 5.5], [-5.759, 1.662, 5.5], [-7.199, -0.832, 5.5], [-2.879, 1.662, 5.5], [-4.319, -0.832, 5.5], [-10.079, -0.832, 5.5], [-1.439, 4.156, 5.5], [-7.2, 0.832, 7.651], [-4.32, 0.832, 7.651], [-5.76, 3.326, 7.651], [-1.44, 0.832, 7.651], [-2.88, 3.326, 7.651], [-8.64, -1.663, 7.651], [-0.0, 3.326, 7.651], [-8.64, -0.0, 8.779], [-5.76, -0.0, 8.779], [-7.2, 2.494, 8.779], [-2.88, -0.0, 8.779], [-4.32, 2.494, 8.779], [-0.0, 4.988, 8.779], [-1.44, 2.494, 8.779], [-8.64, 1.663, 9.905], [-5.76, 1.663, 9.905], [-7.2, -0.831, 9.905], [-2.88, 1.663, 9.905], [-4.32, -0.831, 9.905], [0.0, 1.663, 9.905], [-1.44, 4.157, 9.905], [-7.199, 0.831, 12.072], [-4.319, 0.829, 12.076], [-5.76, 3.323, 12.073], [-1.445, 0.83, 12.076], [-2.882, 3.321, 12.075], [-8.644, -1.664, 12.072], [-0.003, 3.323, 12.073], [-8.638, 1.659, 14.247], [-5.752, 1.66, 14.256], [-7.202, -0.835, 14.247], [-2.88, 1.66, 14.266], [-4.319, -0.836, 14.258], [-0.009, 1.66, 14.255], [-1.441, 4.152, 14.258], [-8.618, -0.008, 15.377], [-5.746, -0.009, 15.376], [-7.223, 2.487, 15.378], [-2.882, -0.01, 15.384], [-4.331, 2.495, 15.412], [-0.016, 4.979, 15.376], [-1.428, 2.495, 15.411], [-7.148, 0.823, 16.502], [-4.303, 0.823, 16.53], [-5.821, 3.316, 16.488], [-1.462, 0.823, 16.529], [-2.878, 3.314, 16.49], [-8.695, -1.671, 16.499], [0.062, 3.316, 16.488], [-10.497, 2.044, 18.635], [-12.98, 2.056, 18.657], [-15.459, 2.047, 18.637], [-17.98, 2.026, 18.615], [-10.44, 4.498, 18.619], [-12.975, 4.485, 18.627], [-15.51, -0.491, 18.62], [-18.052, -0.47, 18.614], [-9.196, 0.778, 20.426], [-11.717, 0.772, 20.425], [-14.239, 0.773, 20.425], [-16.759, 0.778, 20.425], [-9.197, 3.275, 20.442], [-11.716, 3.276, 20.47], [-14.24, 3.277, 20.472], [-16.759, 3.276, 20.444], [-10.459, 2.026, 22.251], [-12.979, 2.026, 22.251], [-15.499, 2.026, 22.251], [-18.019, 2.026, 22.251], [-10.459, 4.52, 22.251], [-12.979, 4.52, 22.251], [-15.499, -0.468, 22.251], [-18.019, -0.468, 22.251], [-9.199, 0.779, 24.031], [-11.719, 0.779, 24.031], [-14.239, 0.779, 24.031], [-16.759, 0.779, 24.031], [-9.199, 3.273, 24.031], [-11.719, 3.273, 24.031], [-14.239, 3.273, 24.031], [-16.759, 3.273, 24.031]]}, "structure_relaxed_by_DFT": {"cell_angstrom": [[-0.0, 4.988, 0.0], [-10.08, -2.494, 0.0], [0.0, 0.0, 29.531]], "elements": ["Al", "Al", "Al", "Al", "Al", "Al", "Al", "V", "V", "V", "V", "V", "V", "V", "C", "C", "C", "C", "C", "C", "C", "V", "V", "V", "V", "V", "V", "V", "Al", "Al", "Al", "Al", "Al", "Al", "Al", "V", "V", "V", "V", "V", "V", "V", "C", "C", "C", "C", "C", "C", "C", "V", "V", "V", "V", "V", "V", "V", "Cu", "Cu", "Cu", "Cu", "Cu", "Cu", "Cu", "Cu", "Cu", "Cu", "Cu", "Cu", "Cu", "Cu", "Cu", "Cu", "Cu", "Cu", "Cu", "Cu", "Cu", "Cu", "Cu", "Cu", "Cu", "Cu", "Cu", "Cu", "Cu", "Cu", "Cu", "Cu"], "positions_angstrom": [[-8.639, 1.662, 5.5], [-5.759, 1.662, 5.5], [-7.199, -0.832, 5.5], [-2.879, 1.662, 5.5], [-4.319, -0.832, 5.5], [-10.079, -0.832, 5.5], [-1.439, 4.156, 5.5], [-7.2, 0.832, 7.651], [-4.32, 0.832, 7.651], [-5.76, 3.326, 7.651], [-1.44, 0.832, 7.651], [-2.88, 3.326, 7.651], [-8.64, -1.663, 7.651], [-0.0, 3.326, 7.651], [-8.64, -0.0, 8.779], [-5.76, -0.0, 8.779], [-7.2, 2.494, 8.779], [-2.88, -0.0, 8.779], [-4.32, 2.494, 8.779], [-0.0, 4.988, 8.779], [-1.44, 2.494, 8.779], [-8.64, 1.663, 9.905], [-5.76, 1.663, 9.905], [-7.2, -0.831, 9.905], [-2.88, 1.663, 9.905], [-4.32, -0.831, 9.905], [0.0, 1.663, 9.905], [-1.44, 4.157, 9.905], [-7.199, 0.83, 12.056], [-4.319, 0.83, 12.057], [-5.76, 3.324, 12.055], [-1.441, 0.83, 12.057], [-2.88, 3.323, 12.054], [-8.641, -1.664, 12.056], [0.0, 3.324, 12.054], [-8.638, 1.661, 14.217], [-5.76, 1.663, 14.218], [-7.204, -0.834, 14.217], [-2.881, 1.665, 14.218], [-4.324, -0.835, 14.215], [-0.002, 1.663, 14.218], [-1.439, 4.154, 14.215], [-8.62, -0.003, 15.352], [-5.745, -0.004, 15.333], [-7.223, 2.492, 15.353], [-2.882, -0.004, 15.322], [-4.33, 2.495, 15.365], [-0.019, 4.984, 15.333], [-1.43, 2.495, 15.364], [-7.146, 0.82, 16.452], [-4.297, 0.818, 16.468], [-5.802, 3.32, 16.43], [-1.47, 0.818, 16.466], [-2.879, 3.321, 16.42], [-8.698, -1.673, 16.45], [0.042, 3.319, 16.431], [-10.492, 2.047, 18.557], [-12.98, 2.063, 18.56], [-15.466, 2.049, 18.558], [-17.975, 2.019, 18.547], [-10.429, 4.493, 18.539], [-12.977, 4.488, 18.534], [-15.526, -0.497, 18.539], [-18.061, -0.478, 18.546], [-9.192, 0.772, 20.347], [-11.715, 0.774, 20.334], [-14.24, 0.774, 20.334], [-16.764, 0.772, 20.346], [-9.204, 3.27, 20.364], [-11.721, 3.278, 20.377], [-14.235, 3.278, 20.378], [-16.752, 3.27, 20.366], [-10.458, 2.024, 22.151], [-12.978, 2.024, 22.151], [-15.498, 2.024, 22.151], [-18.018, 2.024, 22.151], [-10.458, 4.518, 22.151], [-12.978, 4.518, 22.151], [-15.498, -0.47, 22.151], [-18.018, -0.47, 22.151], [-9.198, 0.777, 23.931], [-11.718, 0.777, 23.931], [-14.238, 0.777, 23.931], [-16.758, 0.777, 23.931], [-9.198, 3.271, 23.931], [-11.718, 3.271, 23.931], [-14.238, 3.271, 23.931], [-16.758, 3.271, 23.931]]}, "work_of_adhesion_is_capped": "The calculated work to part is larger than the metal's own work of cohesion, so the work of adhesion is the latter. The work to part is the interface's, and a margin of under about 0.1 J/m² doesn't settle which would break first.", "run_times": ["search of a film's placings with PET-MAD (88 atoms): 47 s on 16 vCPUs (AMD EPYC).", "r²SCAN+rVV10 relaxation of a slab, 5 runs (32 to 88 atoms): 24 to 176 s each on 16 vCPUs (AMD EPYC)."]}